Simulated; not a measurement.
{"formula": "Ti5Co4Ir", "space_group": "P4/mmm", "property": "magnetocrystalline anisotropy and orbital moments", "method": {"name": "r²SCAN with spin–orbit coupling, in the projected form, by second variation, summed by tetrahedra", "program": "dft", "known_error": "On 20 ferromagnetic metals in our tests, given their measured structures and orders, it had the measured easy direction for 16 and the anisotropy constant within a factor of two for 10, but another order can reverse its sign. r²SCAN has no unique form for spins that can tilt. On 60 random magnets with small cells, in the DFT code but with smearing, older PAW data and coarser k-meshes, the spin–orbit part in its multicollinear form, which we trust less, differed from the projected form's by a median of 21%, and had the other sign for 6. In the projected form, second variation came within 10% of self-consistent runs for 56 of the 58 of those that had both."}, "notes": ["These values belong to the calculated collinear order, which may well not be the real one, and another order would have others.", "With so heavy an element, second variation can be a third off a self-consistent result.", "The anisotropy is for 0 K, and includes the dipolar energy. We haven't tested the orbital moments against measurements.", "The remaining notes are on the crystal's structure and ground state.", "r²SCAN puts the magnetic metals Cr, Fe and Co too low in energy beside many of their compounds, so one that has been made can seem unstable, most of all where that element is among its competing phases.", "r²SCAN can give a metal moments that are too large, or that the real one lacks, and can choose the wrong order."], "caution": "The crystal's structure or ground state is in some doubt; see the notes after the results.", "structure": {"cell": {"a": 2.997, "c": 15.217}, "sites": [["Ti", "1a", 0, 0, 0], ["Ti", "2g", 0, 0, 0.196], ["Ti", "2g", 0, 0, 0.3916], ["Co", "2h", 0.5, 0.5, 0.0973], ["Co", "2h", 0.5, 0.5, 0.2954], ["Ir", "1d", 0.5, 0.5, 0.5]], "relaxed_in": "r²SCAN", "starting_structure": "a calculated one from the Alexandria database"}, "values": {"anisotropy_constant_MJ_per_m3": -0.4, "anisotropy_energy_meV_per_magnetic_atom": -0.085, "easy_plane_at_right_angles_to": "c", "direction_is_clear_of_the_k_point_error": true, "orbital_moments_μB": {"spins along c": {"Ti1": -0.012, "Ti2": -0.01, "Ti3": -0.001, "Co1": 0.043, "Co2": 0.045}, "spins along [110]": {"Ti1": -0.014, "Ti2": -0.011, "Ti3": 0.003, "Co1": 0.042, "Co2": 0.045}}}, "ground_state": {"method": "r²SCAN", "program": "dft", "energy_above_hull_meV_per_atom": 14, "magnetic_order": "antiferromagnetic", "kind_of_order_is_decided_in_this_method": false}, "notes_on_the_results": {"notes": ["In the calculated order, spins are parallel out to 5.99 Å, and opposed in all of the Co2–Co2 pairs at 6.23 Å and in none of the Co1–Co1 pairs at 6.69 Å. An element's sites are numbered as they come in the structure. The real crystal's pattern can be another.", "Spin–orbit coupling is added to the collinear state by second variation. In r²SCAN the spin moments within atomic spheres are Ti1 ±0.27, Ti2 ±0.24, Ti3 ±0.09, Co1 ±1.41, Co2 ±1.52 μB.", "The spins lie in the plane at right angles to c. Along c they cost 0.085 meV per magnetic atom more, so K = −0.398 MJ/m³, to within about 0.053 from the k-points and how they are summed.", "In meV per magnetic atom, the energy along [110] less that along c is made of −0.049 from spin–orbit coupling in second variation with smearing, −0.022 from removing the smearing and −0.014 from the dipolar fields between the atoms (without a sample's shape). Half the change in each element's spin–orbit energy is Ti +0.002, Co −0.012, Ir −0.037. That splits what two elements cause together equally between them, and would add up to the first part if second order were exact.", "Orbital moments are means over a site's atoms, projected on orthogonalised (Löwdin) atomic orbitals, in second variation, and positive where parallel to the atom's spin.", "The dipolar part is summed over the spin density of the run without spin–orbit coupling. It leaves out each atom's field on itself, taking an atom to be all the points that lie nearest to it.", "In its projected form, r²SCAN sees the spin density only along the direction that is being tested, so a tilt of the spins away from that direction has no exchange field.", "The finest k-mesh has 4,374 points. The directions' energies are summed on it by tetrahedra, which have no smearing but converge more slowly with the k-mesh. The density, the spin and orbital moments and the elements' shares have a Gaussian smearing of 0.1 eV. The PAW data and the cutoff, of 627 eV, are the defaults of the DFT code.", "The remaining notes are on the crystal's structure and ground state.", "The magnetic order is undecided, since the lowest states are too close to rank with confidence."]}, "run_times": {"this_property": ["r²SCAN single point (20 atoms, 162 k-points, spin-polarised): 58 s on 8 vCPUs (Intel Xeon).", "NumPy and SciPy, dipolar sum over the spin density: 15 s on 8 vCPUs (Intel Xeon).", "r²SCAN single point with force-theorem magnetic anisotropy, continued from the converged state, 3 runs (20 atoms, 162 k-points, spin-polarised): from 2.8 min to 17 min (4,374-point k-mesh for the non-self-consistent bands) on 8 vCPUs (Intel Xeon), summing to 28 min.", "Together these used 3.9 vCPU-hours."]}}